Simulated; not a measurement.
{"series": "recombinative desorption, as the cover of the other sites changes (reaction: Cl* + H* → HCl(g); crystal: Si₀.₇₅Ge₀.₂₅; face: (001)-2×1; strain: that of growth on Si; at the two atoms of one dimer (Ge–Cl and Ge–H))", "what_changes": "the cover of the other sites", "about": "These values are gathered from the members' own records, and the series may have further members that aren't given here. A pair of members is compared in the methods that have both. The methods disagree on it if two put it in opposite orders, each by more than any stated margin, and it's otherwise too close to tell if one is within that margin. Signs are counted likewise. A percentage is null where the mean size is within the margin. Agreement between methods doesn't show that they're right.", "quantities": [{"quantity": "the barrier from the lowest earlier minimum on the surface to the saddle, in eV", "methods_and_checks": [{"for": ["H"], "about": "Plane-wave PAW DFT on slabs in the DFT code, with no zero-point terms. A learned potential proposed the structures, r²SCAN+rVV10 converged them, and any other method is a single point on those. This sort of step missed our check against measurements. Against 6 measured barriers to the desorption of H₂ from Si, Ge and diamond, and of HCl and HBr from Ge, with zero-point terms added and the lowest of our mechanisms for each, r²SCAN+rVV10 was off by 0.33 eV on average (15% of their mean size), and too high in 4. On the same structures the error was 0.34 eV (15%) in HSE06-D3(BJ), 0.43 eV (19%) in rev-vdW-DF2, 0.49 eV (21%) in RPBE. Of 8 differences over 0.3 eV between those cases, r²SCAN+rVV10 had the right sign in 8, and was off by 0.63 eV (39%) on average. Most of the references rest on desorption peaks with an assumed prefactor, and are uncertain by about 15%. The largest misses, on diamond, are each for one mechanism. RPBE has no dispersion term, so can put a state that dispersion binds, as it does a large adsorbed molecule, far too high. The methods' agreement is therefore also counted without it. A value “on a cluster” is a hybrid's on the slab, corrected to the named method on a cluster that is cut from it, and so isn't independent of that hybrid's."}, {"for": ["none"], "about": "Plane-wave PAW DFT on slabs in the DFT code, with no zero-point terms. A learned potential proposed the structures, r²SCAN+rVV10 converged them, and any other method is a single point on those. This sort of step missed our check against measurements. Against 6 measured barriers to the desorption of H₂ from Si, Ge and diamond, and of HCl and HBr from Ge, with zero-point terms added and the lowest of our mechanisms for each, r²SCAN+rVV10 was off by 0.33 eV on average (15% of their mean size), and too high in 4. On the same structures the error was 0.34 eV (15%) in HSE06-D3(BJ), 0.43 eV (19%) in rev-vdW-DF2, 0.49 eV (21%) in RPBE. Of 8 differences over 0.3 eV between those cases, r²SCAN+rVV10 had the right sign in 8, and was off by 0.63 eV (39%) on average. Most of the references rest on desorption peaks with an assumed prefactor, and are uncertain by about 15%. The largest misses, on diamond, are each for one mechanism. RPBE has no dispersion term, so can put a state that dispersion binds, as it does a large adsorbed molecule, far too high. The methods' agreement is therefore also counted without it."}], "members": [{"member": "H", "r²SCAN+rVV10": 1.87, "CCSD(T) on a cluster": 2.01, "HSE06-D3(BJ)": 1.84, "rev-vdW-DF2": 1.58, "RPBE": 1.59, "ωB97M-V": 2.03}, {"member": "none", "r²SCAN+rVV10": 1.65, "HSE06-D3(BJ)": 1.66, "rev-vdW-DF2": 1.42, "RPBE": 1.45}], "agreement": {"margin": 0.03, "all methods but CCSD(T) on a cluster and RPBE": {"on_each_member's_sign": {"agree": 2, "disagree": 0}, "on_each_pair's_order": {"agree": 1, "disagree": 0}}, "all methods": {"on_each_member's_sign": {"agree": 2, "disagree": 0}, "on_each_pair's_order": {"agree": 1, "disagree": 0}}, "HSE06-D3(BJ) against r²SCAN+rVV10": {"on_each_member's_sign": {"agree": 2, "disagree": 0}, "on_each_pair's_order": {"agree": 1, "disagree": 0}, "mean_difference": -0.01, "mean_absolute_difference_as_percent_of_the_mean_size": 1.1, "mean_absolute_difference_in_changes_between_members_as_percent_of_their_mean_size": 18.2}, "rev-vdW-DF2 against r²SCAN+rVV10": {"on_each_member's_sign": {"agree": 2, "disagree": 0}, "on_each_pair's_order": {"agree": 1, "disagree": 0}, "mean_difference": -0.26, "mean_absolute_difference_as_percent_of_the_mean_size": 14.8, "mean_absolute_difference_in_changes_between_members_as_percent_of_their_mean_size": 27.3}, "RPBE against r²SCAN+rVV10": {"on_each_member's_sign": {"agree": 2, "disagree": 0}, "on_each_pair's_order": {"agree": 1, "disagree": 0}, "mean_difference": -0.24, "mean_absolute_difference_as_percent_of_the_mean_size": 13.6, "mean_absolute_difference_in_changes_between_members_as_percent_of_their_mean_size": 36.4}}}, {"quantity": "the largest rise on the whole way from the reactants to the products, any desorption included, in eV", "methods_and_checks": [{"for": ["H"], "about": "Plane-wave PAW DFT on slabs in the DFT code, with no zero-point terms. A learned potential proposed the structures, r²SCAN+rVV10 converged them, and any other method is a single point on those. This sort of step missed our check against measurements. Against 6 measured barriers to the desorption of H₂ from Si, Ge and diamond, and of HCl and HBr from Ge, with zero-point terms added and the lowest of our mechanisms for each, r²SCAN+rVV10 was off by 0.33 eV on average (15% of their mean size), and too high in 4. On the same structures the error was 0.34 eV (15%) in HSE06-D3(BJ), 0.43 eV (19%) in rev-vdW-DF2, 0.49 eV (21%) in RPBE. Of 8 differences over 0.3 eV between those cases, r²SCAN+rVV10 had the right sign in 8, and was off by 0.63 eV (39%) on average. Most of the references rest on desorption peaks with an assumed prefactor, and are uncertain by about 15%. The largest misses, on diamond, are each for one mechanism. RPBE has no dispersion term, so can put a state that dispersion binds, as it does a large adsorbed molecule, far too high. The methods' agreement is therefore also counted without it. A value “on a cluster” is a hybrid's on the slab, corrected to the named method on a cluster that is cut from it, and so isn't independent of that hybrid's."}, {"for": ["none"], "about": "Plane-wave PAW DFT on slabs in the DFT code, with no zero-point terms. A learned potential proposed the structures, r²SCAN+rVV10 converged them, and any other method is a single point on those. This sort of step missed our check against measurements. Against 6 measured barriers to the desorption of H₂ from Si, Ge and diamond, and of HCl and HBr from Ge, with zero-point terms added and the lowest of our mechanisms for each, r²SCAN+rVV10 was off by 0.33 eV on average (15% of their mean size), and too high in 4. On the same structures the error was 0.34 eV (15%) in HSE06-D3(BJ), 0.43 eV (19%) in rev-vdW-DF2, 0.49 eV (21%) in RPBE. Of 8 differences over 0.3 eV between those cases, r²SCAN+rVV10 had the right sign in 8, and was off by 0.63 eV (39%) on average. Most of the references rest on desorption peaks with an assumed prefactor, and are uncertain by about 15%. The largest misses, on diamond, are each for one mechanism. RPBE has no dispersion term, so can put a state that dispersion binds, as it does a large adsorbed molecule, far too high. The methods' agreement is therefore also counted without it."}], "members": [{"member": "H", "r²SCAN+rVV10": 2.17, "CCSD(T) on a cluster": 2.15, "HSE06-D3(BJ)": 2.15, "rev-vdW-DF2": 1.83, "RPBE": 1.59, "ωB97M-V": 2.26}, {"member": "none", "r²SCAN+rVV10": 1.94, "HSE06-D3(BJ)": 1.89, "rev-vdW-DF2": 1.61, "RPBE": 1.45}], "agreement": {"margin": 0.03, "all methods but CCSD(T) on a cluster and RPBE": {"on_each_member's_sign": {"agree": 2, "disagree": 0}, "on_each_pair's_order": {"agree": 1, "disagree": 0}}, "all methods": {"on_each_member's_sign": {"agree": 2, "disagree": 0}, "on_each_pair's_order": {"agree": 1, "disagree": 0}}, "HSE06-D3(BJ) against r²SCAN+rVV10": {"on_each_member's_sign": {"agree": 2, "disagree": 0}, "on_each_pair's_order": {"agree": 1, "disagree": 0}, "mean_difference": -0.035, "mean_absolute_difference_as_percent_of_the_mean_size": 1.7, "mean_absolute_difference_in_changes_between_members_as_percent_of_their_mean_size": 13.0}, "rev-vdW-DF2 against r²SCAN+rVV10": {"on_each_member's_sign": {"agree": 2, "disagree": 0}, "on_each_pair's_order": {"agree": 1, "disagree": 0}, "mean_difference": -0.335, "mean_absolute_difference_as_percent_of_the_mean_size": 16.3, "mean_absolute_difference_in_changes_between_members_as_percent_of_their_mean_size": 4.3}, "RPBE against r²SCAN+rVV10": {"on_each_member's_sign": {"agree": 2, "disagree": 0}, "on_each_pair's_order": {"agree": 1, "disagree": 0}, "mean_difference": -0.535, "mean_absolute_difference_as_percent_of_the_mean_size": 26.0, "mean_absolute_difference_in_changes_between_members_as_percent_of_their_mean_size": 39.1}}}, {"quantity": "the reaction energy, in eV", "methods_and_checks": [{"for": ["H"], "about": "Plane-wave PAW DFT on slabs in the DFT code, with no zero-point terms. A learned potential proposed the structures, r²SCAN+rVV10 converged them, and any other method is a single point on those. This sort of step missed our check against measurements. Against 6 measured barriers to the desorption of H₂ from Si, Ge and diamond, and of HCl and HBr from Ge, with zero-point terms added and the lowest of our mechanisms for each, r²SCAN+rVV10 was off by 0.33 eV on average (15% of their mean size), and too high in 4. On the same structures the error was 0.34 eV (15%) in HSE06-D3(BJ), 0.43 eV (19%) in rev-vdW-DF2, 0.49 eV (21%) in RPBE. Of 8 differences over 0.3 eV between those cases, r²SCAN+rVV10 had the right sign in 8, and was off by 0.63 eV (39%) on average. Most of the references rest on desorption peaks with an assumed prefactor, and are uncertain by about 15%. The largest misses, on diamond, are each for one mechanism. RPBE has no dispersion term, so can put a state that dispersion binds, as it does a large adsorbed molecule, far too high. The methods' agreement is therefore also counted without it. A value “on a cluster” is a hybrid's on the slab, corrected to the named method on a cluster that is cut from it, and so isn't independent of that hybrid's."}, {"for": ["none"], "about": "Plane-wave PAW DFT on slabs in the DFT code, with no zero-point terms. A learned potential proposed the structures, r²SCAN+rVV10 converged them, and any other method is a single point on those. This sort of step missed our check against measurements. Against 6 measured barriers to the desorption of H₂ from Si, Ge and diamond, and of HCl and HBr from Ge, with zero-point terms added and the lowest of our mechanisms for each, r²SCAN+rVV10 was off by 0.33 eV on average (15% of their mean size), and too high in 4. On the same structures the error was 0.34 eV (15%) in HSE06-D3(BJ), 0.43 eV (19%) in rev-vdW-DF2, 0.49 eV (21%) in RPBE. Of 8 differences over 0.3 eV between those cases, r²SCAN+rVV10 had the right sign in 8, and was off by 0.63 eV (39%) on average. Most of the references rest on desorption peaks with an assumed prefactor, and are uncertain by about 15%. The largest misses, on diamond, are each for one mechanism. RPBE has no dispersion term, so can put a state that dispersion binds, as it does a large adsorbed molecule, far too high. The methods' agreement is therefore also counted without it."}], "members": [{"member": "H", "r²SCAN+rVV10": 2.17, "CCSD(T) on a cluster": 2.15, "HSE06-D3(BJ)": 2.15, "rev-vdW-DF2": 1.83, "RPBE": 1.52, "ωB97M-V": 2.26}, {"member": "none", "r²SCAN+rVV10": 1.94, "HSE06-D3(BJ)": 1.89, "rev-vdW-DF2": 1.61, "RPBE": 1.28}], "agreement": {"margin": 0.03, "all methods but CCSD(T) on a cluster and RPBE": {"on_each_member's_sign": {"agree": 2, "disagree": 0}, "on_each_pair's_order": {"agree": 1, "disagree": 0}}, "all methods": {"on_each_member's_sign": {"agree": 2, "disagree": 0}, "on_each_pair's_order": {"agree": 1, "disagree": 0}}, "HSE06-D3(BJ) against r²SCAN+rVV10": {"on_each_member's_sign": {"agree": 2, "disagree": 0}, "on_each_pair's_order": {"agree": 1, "disagree": 0}, "mean_difference": -0.035, "mean_absolute_difference_as_percent_of_the_mean_size": 1.7, "mean_absolute_difference_in_changes_between_members_as_percent_of_their_mean_size": 13.0}, "rev-vdW-DF2 against r²SCAN+rVV10": {"on_each_member's_sign": {"agree": 2, "disagree": 0}, "on_each_pair's_order": {"agree": 1, "disagree": 0}, "mean_difference": -0.335, "mean_absolute_difference_as_percent_of_the_mean_size": 16.3, "mean_absolute_difference_in_changes_between_members_as_percent_of_their_mean_size": 4.3}, "RPBE against r²SCAN+rVV10": {"on_each_member's_sign": {"agree": 2, "disagree": 0}, "on_each_pair's_order": {"agree": 1, "disagree": 0}, "mean_difference": -0.655, "mean_absolute_difference_as_percent_of_the_mean_size": 31.9, "mean_absolute_difference_in_changes_between_members_as_percent_of_their_mean_size": 4.3}}}]}